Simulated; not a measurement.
{"formula": "SiB3", "space_group": "Imma", "property": "effective masses", "method": {"name": "r²SCAN without spin–orbit coupling or phonons, as the bare bands' conductivity masses, averaged over each edge's carriers at 300 K", "program": "The DFT code and BoltzTraP2 26.3.1", "known_error": "In our tests against HSE06 with spin–orbit coupling, r²SCAN's mean masses were 8% off for the electrons of 12 semiconductors and 13% off for the holes of nine, which were mostly too light."}, "notes": ["A carrier's mass is the harmonic mean over directions.", "The distance to the next band is the least at one k-point, among the states within 0.1 eV of the edge.", "Coordinates of k are in the reciprocal axes of the conventional cell.", "The remaining notes are on the crystal's structure and ground state.", "The gap in r²SCAN is typically 20 to 30% too narrow, by our tests."], "values": {"electron_mass_mₑ": 0.61, "electron_masses_by_direction_mₑ": {"along b": 0.34, "along c": 0.88, "along a": 1.2}, "electron_density_of_states_mass_mₑ": 1.1, "effective_density_of_conduction_states_at_300_K_per_cm3": 3e+19, "conduction_bottom_at": "near k = (0, 0.44, 0)", "distance_to_the_next_conduction_band_eV": 0.72, "hole_mass_mₑ": 0.69, "hole_masses_by_direction_mₑ": {"along a": 0.36, "along c": 0.72, "along b": 5.5}, "hole_density_of_states_mass_mₑ": 1.1, "effective_density_of_valence_states_at_300_K_per_cm3": 2.8e+19, "valence_top_at": "Γ", "distance_to_the_next_valence_band_eV": 0.08}, "structure": {"cell": {"a": 8.364, "b": 12.555, "c": 6.205}, "sites": [["Si", "8h", 0, 0.1546, 0.0025], ["Si", "8i", 0.2315, 0.25, 0.5637], ["B", "8h", 0, 0.0691, 0.7287], ["B", "8h", 0, 0.0744, 0.2764], ["B", "16j", 0.1107, 0.1126, 0.5027], ["B", "16j", 0.1749, 0.0016, 0.3447]], "relaxed_in": "r²SCAN", "starting_structure": "a calculated one from the Materials Project"}, "ground_state": {"method": "r²SCAN", "program": "dft", "energy_above_hull_meV_per_atom": 0, "magnetic_order": "none"}, "run_times": {"this_property": ["r²SCAN single point with band energies, 6 runs (32 atoms, 32 k-points): from 7 s (bands at 38 k-points) to 22 s (bands at 246 k-points) on 16 vCPUs (AMD EPYC), summing to 95 s.", "r²SCAN single point with band energies (32 atoms, 32 k-points, bands at 1 k-point): 7 s on 4 vCPUs (AMD EPYC).", "BoltzTraP2, band interpolation and Boltzmann transport (32 atoms, 6 bands, 711 irreducible k-points): 17 s on 4 vCPUs (AMD EPYC).", "Together these used 27 vCPU-minutes."]}}